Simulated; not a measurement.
{"property": "formation energy and charge levels of a defect in a 2D semiconductor or insulator", "host": "monolayer WTe₂ (2H)", "formula": "WTe2", "defect": "an adatom of Li", "symbol": "Li_ad", "series": ["Adatoms on monolayer WTe₂, with what is put in changing", "Monolayers with Li as an adatom, with the host changing"], "method": "Plane-wave PAW DFT in our DFT code, on a free-standing monolayer that repeats only in its plane, with no symmetry and no vibrations. r²SCAN+rVV10 made 80 rough relaxations in a cell of 36 sites at one k-point, from different sites, remade bonds, random moves and net spins, and from the lowest neutral shapes among 120 relaxations in a learned potential. The search had no starts from the learned potential PET-MAD. In 3,051 other cases its starts gave a neutral form over 0.1 eV (4% of a typical gap) below the other first starts' in 1.0%, and such a form of another defect in 2.4%. That test covered only neutral states. r²SCAN+rVV10 relaxed the lowest few at each charge in the main cell of 108 sites at Γ, and HSE06, which has no dispersion here, relaxed the lowest few of those, and each charge's shape at the next. r²SCAN+rVV10 also tried HSE06's lowest. rev-vdW-DF2 relaxed only r²SCAN+rVV10's lowest, or failing that HSE06's. Each of these three functionals has its own lattice, which is held. Forces were brought under 0.025 eV/Å. The charges from −2 to +2 were tried. The screened hybrid is a single point on HSE06's structure. It is r²SCAN with a share of exact exchange that follows the sheet's calculated screening, from 5% at short range to 100% at long range. Spin–orbit coupling is only in the values that name it, which are single points with any moment along the normal. Each listed charge's lowest state in the main cell was tested by our DFT code's search for lower electronic states. A charged cell is corrected to a lone defect by our own form of the dielectric-slab correction (after Komsa and others, Phys. Rev. X 4, 031044), with r²SCAN+rVV10's static polarisabilities and the far atoms' potentials.", "lab_check_and_known_error": "This kind missed its lab check for levels, sites and ionisation energies, and passed it for the type of doping. The levels were measured by tunnelling in Mo and W dichalcogenides on substrates, while these sheets are free, and are themselves uncertain by 0.1 to 0.35 eV. With spin–orbit shifts added, HSE06's one-electron levels missed 21 measured depths by 0.30 eV on average (14% of the gap, against a mark of 10%), mostly by being shallower, and ordered 87% of clearly different pairs rightly. Its charge transition levels missed 12 by 0.29 eV (15%), the screened hybrid's by 0.27 (14%), and both ordered only 55% rightly. HSE06 had the measured type of doping in 24 of 26 cases, and the site, shape or spin in 10 of 14, some of them measured on thicker crystals, and two hosts' ionisation energies missed by 3% on average. Before doubtful measurements were set aside those were 25 of 29, 10 of 15 and, for three hosts, 6%. No formation energy was checked against a measurement. In r²SCAN+rVV10, and mostly in Mo and W dichalcogenides, a cell about twice as large moved formation energies and levels by 0.02 eV on average (under 1% of the mean energy or gap), though a shallow carrier's can move by 0.2. In that functional VASP repeated 49 formation energies to 0.02 eV on average (0.7% of their mean size), and 99 levels to under 0.01 eV (0.3% of the gap). In 59 cases from across this kind, a search with three times the starts found an HSE06 state that was over 0.1 eV lower (4% of a typical gap) at 10 of 195 charges, by up to 0.85 eV, though at none in a Mo or W dichalcogenide.", "definitions": "A defect counts as named while its guests stay near their sites and no other atom leaves its own by most of a bond. Other defects of the same atoms, such as swaps, weren't searched in full. Charge transition levels are thermodynamic, between the lowest shapes and spins found at each charge, and include the weakly screened energy of charging a sheet in vacuum. Of the band gaps, only the screened hybrid's and G₀W₀'s have that energy too, so a level just beyond another method's edge (a negative depth) can be inside a free sheet's gap. The screened hybrid's depths can be a few tenths of an eV too large, as its gap is mostly wider than G₀W₀'s and lacks spin–orbit coupling. A substrate or a dielectric would narrow the gap, and make donors and acceptors shallower. A carrier spreads over the cell if its mean weight on the outer half of the atoms is over 60% of that on all. A charge that is only such a carrier isn't counted, and a method that doesn't hold a charge has no value for its levels. A defect that is positive at mid-gap acts as a donor, and one that is negative as an acceptor, while a neutral one may still be a deep trap. There two charges are given where a level lies within 0.1 eV, and a neutral defect's spread carrier counts as given up. The screening length is 2π times the in-plane polarisability. One-electron levels are Kohn–Sham eigenvalues above that method's valence band, aligned by the far atoms with no charge correction. They're among the ten bands on either side of the last filled one, less those that spread over the cell. Without spin or spin–orbit coupling each holds two electrons. HSE06's solid reservoirs have r²SCAN+rVV10's cells, which are scaled to its own minimum unless they hold layers, chains or molecules. In a limit that is rich in one of the host's elements, the monolayer sets the other's, and no further compound is considered. A method in which the monolayer is unstable against its elements has no such limits. Heights count from the bent sheet, and nearest atoms are in Å from the defect's middle, with z along the normal. Moments are Hirshfeld's. A small v is a vacancy.", "notes": ["This semiconducting 2H form of WTe₂ is metastable. In r²SCAN+rVV10 the 1T′ monolayer is 0.12 eV lower for each formula unit.", "Li_ad(-1) is counted, in r²SCAN+rVV10 and the runs that start from it, with a net spin of 0 μB and another shape. There: One Li lies 1.53 Å beyond the sheet's outer plane of atoms, in line with a site of W along the normal, with 3 Te at 2.64 (×2) and 2.66 Å and 1 W at 3.30 Å. Of the host's atoms, these have drawn together: W–W from 3.54 to 2.87 Å and W–W from 3.54 to 3.10 Å (×2).", "Li_ad(-1) has another spin within 0.05 eV in HSE06, so its spin is undecided.", "At the charge +2, r²SCAN+rVV10 didn't hold a further hole at the defect.", "In HSE06 the level to the charge -2 lies well inside the conduction band, and isn't listed.", "In the screened hybrid the charge -1 is stable over less than 0.15 eV, which is within the method's error."], "host_values": {"lattice_constants_Å": {"HSE06": [3.52], "r²SCAN+rVV10": [3.538], "rev-vdW-DF2": [3.541]}, "bonds_in_HSE06_Å": {"W–Te": [2.71]}, "band_gap_eV": {"HSE06": 1.53, "screened hybrid": 1.9, "r²SCAN+rVV10": 1.18, "rev-vdW-DF2": 1.1, "r²SCAN+rVV10 with spin–orbit coupling": 0.86, "G₀W₀ from r²SCAN, on HSE06's structure": 1.71}, "valence_band_from_the_vacuum_eV": {"HSE06": -5.0, "screened hybrid": -5.2, "r²SCAN+rVV10": -4.88, "rev-vdW-DF2": -4.9, "r²SCAN+rVV10 with spin–orbit coupling": -4.59}, "static_screening_length_in_r²SCAN+rVV10_Å": 61.4, "carriers_trapped_by_the_perfect_sheet": {"about": "In the same cells and methods, the sheet with no defect was searched for a pair of holes or of electrons that traps itself, from joined atoms and broken bonds, and in HSE06 for a single carrier, from a few distortions. A positive depth means that they are lower trapped than in the band, and a negative one that the state is metastable. No barrier to trapping was calculated, and none of this was checked against a measurement.", "states": [{"carriers": "an electron", "structure_in_HSE06": "No bond is made or broken. The largest moment is 0.49 μB, on W.", "transition": "(0/-1)", "below_the_conduction_band_eV": {"HSE06": -0.28, "screened hybrid": -0.08}}]}, "formation_energy_eV_per_formula_unit": {"HSE06": -0.39, "r²SCAN+rVV10": 0.01, "rev-vdW-DF2": 0.06}}, "formation_energy_when_neutral_eV": {"caution": "Some of these results are doubtful; see the notes after them.", "from bcc Li": {"HSE06": 0.38, "r²SCAN+rVV10": 0.27, "rev-vdW-DF2": 0.32}, "notes_on_the_results": {"caution": ["The defect overlaps its images, so this value depends on the cell's size. In r²SCAN+rVV10 it moves by +0.20 eV from Γ to the zone's boundary. In r²SCAN+rVV10 and rev-vdW-DF2 a carrier spreads over the cell, unlike in HSE06."]}}, "energy_released_as_the_free_neutral_atom_joins_the_sheet_eV": {"HSE06": 1.17, "r²SCAN+rVV10": 1.35, "rev-vdW-DF2": 1.24}, "charge_with_the_Fermi_level_at_mid_gap": {"HSE06": "+1", "screened hybrid": "+1", "r²SCAN+rVV10": "+1", "rev-vdW-DF2": "+1"}, "charges_stable_within_the_gap": {"HSE06": [1, 0], "screened hybrid": [1, 0, -1]}, "charge_transition_levels": [{"transition": "(+1/0)", "caution": "Some of these results are doubtful; see the notes after them.", "from_the_vacuum_eV": {"HSE06": -3.94, "screened hybrid": -3.93, "r²SCAN+rVV10": -4.03, "rev-vdW-DF2": -4.11, "r²SCAN+rVV10 with spin–orbit coupling": -4.04}, "above_the_valence_band_eV": {"HSE06": 1.05, "screened hybrid": 1.27, "r²SCAN+rVV10": 0.85, "rev-vdW-DF2": 0.79, "r²SCAN+rVV10 with spin–orbit coupling": 0.55}, "below_the_conduction_band_eV": {"HSE06": 0.47, "screened hybrid": 0.63, "r²SCAN+rVV10": 0.33, "rev-vdW-DF2": 0.31, "r²SCAN+rVV10 with spin–orbit coupling": 0.31}, "notes_on_the_results": {"caution": ["The defect overlaps its images, so this value depends on the cell's size. In r²SCAN+rVV10 it moves by +0.20 eV from Γ to the zone's boundary. In r²SCAN+rVV10, rev-vdW-DF2 and r²SCAN+rVV10 with spin–orbit coupling a carrier spreads over the cell, unlike in HSE06."]}}, {"transition": "(0/-1)", "caution": "Some of these results are doubtful; see the notes after them.", "from_the_vacuum_eV": {"HSE06": -3.35, "screened hybrid": -3.36, "r²SCAN+rVV10": -3.44, "rev-vdW-DF2": -3.57, "r²SCAN+rVV10 with spin–orbit coupling": -3.46}, "above_the_valence_band_eV": {"HSE06": 1.64, "screened hybrid": 1.84, "r²SCAN+rVV10": 1.44, "rev-vdW-DF2": 1.32, "r²SCAN+rVV10 with spin–orbit coupling": 1.13}, "below_the_conduction_band_eV": {"HSE06": -0.12, "screened hybrid": 0.06, "r²SCAN+rVV10": -0.26, "rev-vdW-DF2": -0.23, "r²SCAN+rVV10 with spin–orbit coupling": -0.28}, "notes_on_the_results": {"caution": ["The defect overlaps its images, so this value depends on the cell's size. In r²SCAN+rVV10 it moves by -0.20 eV from Γ to the zone's boundary. In HSE06 and the screened hybrid the perfect sheet's own level for trapped electrons is deeper than this one or within 0.2 eV of it, so in this step the defect holds them little better, if at all. In r²SCAN+rVV10, rev-vdW-DF2 and r²SCAN+rVV10 with spin–orbit coupling a carrier spreads over the cell, unlike in HSE06. At the charge -1, r²SCAN+rVV10 has another shape or spin than HSE06, and rev-vdW-DF2 starts from that."]}}], "agreement_of_the_methods": "HSE06, r²SCAN+rVV10 and rev-vdW-DF2 agree on the sign of the formation energy from the elements, and span 0.11 eV, or 29% of the largest. HSE06, screened hybrid, r²SCAN+rVV10 and rev-vdW-DF2 agree on its charge at mid-gap. From the vacuum, the 4 functionals' (+1/0) levels span 0.18 eV, or 12% of HSE06's gap. From the vacuum, the 4 functionals' (0/-1) levels span 0.22 eV, or 14% of HSE06's gap.", "states": [{"charge": 1, "method": "HSE06", "net_spin_μB": 0, "structure": "One Li lies 1.70 Å beyond the sheet's outer plane of atoms, in line with a site of W along the normal, with 3 Te at 2.70 Å.", "Bader_charges_e": ["Li +0.89"], "one_electron_levels_in_the_gap_eV": {"HSE06": [], "r²SCAN+rVV10 with spin–orbit coupling": []}, "charge_correction_eV": 0.77, "nearest_atoms": ["Li 0.00 0.00 3.52", "Te 0.00 2.08 1.80", "Te -1.80 -1.04 1.80", "Te 1.80 -1.04 1.80", "W 0.00 0.00 0.04"], "next_states_found": [{"higher_by_eV": {"HSE06": 0.17}, "net_spin_μB": 0, "structure": "One Li lies 1.92 Å beyond the sheet's outer plane of atoms, in a hollow, with 3 Te at 2.81 Å."}]}, {"charge": 0, "method": "HSE06", "net_spin_μB": 1, "structure": "One Li lies 1.59 Å beyond the sheet's outer plane of atoms, in line with a site of W along the normal, with 3 Te at 2.65 (×2) and 2.67 Å and 1 W at 3.37 Å.", "largest_moments_μB": ["W 0.65", "W 0.13", "W 0.12", "W 0.09"], "Bader_charges_e": ["Li +0.88"], "one_electron_levels_in_the_gap_eV": {"HSE06": ["0.77: up, filled, 74% on W, 26% on Te", "0.13: down, filled, 70% on W, 29% on Te"], "r²SCAN+rVV10 with spin–orbit coupling": []}, "nearest_atoms": ["Li 0.00 0.00 3.41", "Te 0.02 2.04 1.71", "Te 1.77 -1.00 1.71", "Te -1.92 -1.11 1.91", "W -0.24 -0.14 0.05"], "next_states_found": [{"higher_by_eV": {"HSE06": 0.07}, "net_spin_μB": 1, "structure": "One Li lies 1.59 Å beyond the sheet's outer plane of atoms, in line with a site of W along the normal, with 3 Te at 2.66 Å and 1 W at 3.37 Å."}]}, {"charge": -1, "method": "HSE06", "net_spin_μB": 2, "structure": "One Li lies 1.52 Å beyond the sheet's outer plane of atoms, in line with a site of W along the normal, with 3 Te at 2.62 (×2) and 2.64 Å and 1 W at 3.30 Å.", "largest_moments_μB": ["W 0.58", "W 0.58", "W 0.54", "W 0.09", "W 0.08", "W 0.08", "W -0.06"], "Bader_charges_e": ["Li +0.88"], "one_electron_levels_in_the_gap_eV": {"HSE06": ["0.75: up, filled, 72% on W, 27% on Te", "0.81: up, filled, 71% on W, 28% on Te", "0.65: down, filled, 66% on W, 33% on Te"], "r²SCAN+rVV10 with spin–orbit coupling": ["0.46 (×2): filled"]}, "charge_correction_eV": 0.58, "nearest_atoms": ["Li 0.00 0.00 3.34", "Te 1.77 -1.02 1.71", "Te 0.01 2.04 1.71", "Te -1.93 -1.11 1.92", "W -0.25 -0.14 0.05"], "next_states_found": [{"higher_by_eV": {"HSE06": 0.01}, "net_spin_μB": 0, "structure": "One Li lies 1.51 Å beyond the sheet's outer plane of atoms, in line with a site of W along the normal, with 3 Te at 2.63 (×2) and 2.65 Å and 1 W at 3.28 Å. Of the host's atoms, these have drawn together: W–W from 3.52 to 2.83 Å and W–W from 3.52 to 3.09 Å (×2)."}, {"higher_by_eV": {"HSE06": 0.07}, "net_spin_μB": 0, "structure": "One Li lies 1.52 Å beyond the sheet's outer plane of atoms, in line with a site of W along the normal, with 3 Te at 2.62 (×2) and 2.65 Å and 1 W at 3.30 Å. Its moments are opposed (a broken-symmetry state), so this isn't a true gap between multiplets."}]}], "lowest_neutral_shapes_of_the_search": [{"method": "r²SCAN+rVV10, roughly, in the small cell", "above_the_lowest_eV": 0.0, "net_spin_μB": 1, "structure": "One Li lies 1.62 Å beyond the sheet's outer plane of atoms, in line with a site of W along the normal, with 3 Te at 2.67 (×2) and 2.69 Å and 1 W at 3.40 Å."}, {"method": "r²SCAN+rVV10, roughly, in the small cell", "above_the_lowest_eV": 0.03, "net_spin_μB": 1, "structure": "One Li lies 1.52 Å beyond the sheet's outer plane of atoms, in line with a site of W along the normal, with 3 Te at 2.69 Å and 1 W at 3.31 Å. Of the host's atoms, these have drawn together: W–W from 3.54 to 2.90 Å (×3), W–W from 3.54 to 2.95 Å (×3), W–W from 3.54 to 2.96 Å (×2) and W–W from 3.54 to 2.97 Å."}, {"method": "r²SCAN+rVV10, roughly, in the small cell", "above_the_lowest_eV": 0.19, "net_spin_μB": 1, "structure": "One Li lies 1.85 Å beyond the sheet's outer plane of atoms, in a hollow, with 3 Te at 2.73, 2.79 and 2.83 Å."}], "run_times": ["r²SCAN+rVV10 single point in our DFT code (36 atoms): 15 s on 4 vCPUs (AMD EPYC).", "r²SCAN+rVV10 rough relaxations of the search, up to eight in turn, in our DFT code, 18 runs (37 atoms): 95 to 13,213 s each on 4 vCPUs (AMD EPYC 9755).", "relaxations with a learned potential, and not DFT (37 atoms): 5 s on one shared H100.", "r²SCAN+rVV10 single point in our DFT code, 6 runs (108 to 109 atoms): 45 to 294 s each on 16 vCPUs (AMD EPYC, AMD EPYC 9755, Intel Xeon 6975P-C).", "r²SCAN+rVV10 relaxation in our DFT code, 17 runs (109 atoms): 135 to 2,719 s each on 16 vCPUs (AMD EPYC 9755, Intel Xeon 6975P-C).", "HSE06 single point in our DFT code (108 atoms): 13 s on one H100.", "HSE06 relaxation in our DFT code, 17 runs (109 atoms): 13 to 58 s each on one H100.", "HSE06 search for a lower electronic state in our DFT code, 5 runs (109 atoms): 48 to 169 s each on one H100.", "r²SCAN+rVV10 search for a lower electronic state in our DFT code, 5 runs (109 atoms): 545 to 1,046 s each on 16 vCPUs (AMD EPYC 9755, Intel Xeon 6975P-C).", "screened hybrid single point in our DFT code (108 atoms): 33 s on one H200.", "screened hybrid single point with a search for a lower electronic state in our DFT code, 4 runs (109 atoms): 49 to 176 s each on one H100.", "rev-vdW-DF2 single point in our DFT code (108 atoms): 26 s on 16 vCPUs (AMD EPYC).", "rev-vdW-DF2 relaxation with a search for a lower electronic state in our DFT code, 4 runs (109 atoms): 172 to 534 s each on 16 vCPUs (AMD EPYC 9755).", "r²SCAN+rVV10 spin–orbit single point in our DFT code (108 atoms): 17 s on one H200.", "r²SCAN+rVV10 spin–orbit single point with a search for a lower electronic state in our DFT code, 4 runs (109 atoms): 24 to 97 s each on one H100."]}